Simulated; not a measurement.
{"formula": "Y2O3", "space_group": "P-3m1", "property": "large polarons", "method": {"name": "r²SCAN, by Fröhlich's model and Feynman's solution of it, from the band masses, the Born charges and the vibrations at Γ", "program": "dft", "known_error": "In our tests on six simple semiconductors and halides, the electrons' coupling lay within 20% of the value that follows from measurements in five (listed by Devreese, arXiv:cond-mat/0004497) and was half of it in CuCl (whose measured phonon we took from memory), and holes, edges of d or f bands and compounds of Pb, Bi or Po weren't tested."}, "notes": ["Masses are in electron masses, at the polar phonons' energy from each band edge, and α is the Fröhlich coupling. The model leaves out short-range forces, which can trap a carrier whatever its α.", "The remaining notes are on the crystal's structure and ground state.", "The gap in r²SCAN is typically 20 to 30% too narrow, by our tests."], "caution": "The crystal's structure or ground state is in some doubt; see the notes after the results.", "values": {"electron_frohlich_coupling": 2.46, "electron_polaron_binding_meV": 174, "electron_polaron_mass_m_e": 1.4, "hole_frohlich_coupling": 2.87, "hole_polaron_binding_meV": 205, "hole_polaron_mass_m_e": 2.4, "mean_longitudinal_polar_phonon_meV": 68}, "structure": {"cell": {"a": 3.655, "c": 5.847}, "sites": [["Y", "2d", "1/3", "2/3", 0.2492], ["O", "1a", 0, 0, 0], ["O", "2d", "1/3", "2/3", 0.6467]], "relaxed_in": "r²SCAN", "starting_structure": "a calculated one from the Open Quantum Materials Database"}, "ground_state": {"method": "r²SCAN", "program": "dft", "energy_above_hull_meV_per_atom": 55, "magnetic_order": "none"}, "notes_on_the_results": {"notes": ["ε∞ is 4.11 and ε₀ is 18.8, and 1/ε∞ − 1/ε₀, as a mean over directions, is 0.190. The longitudinal polar modes that screen most lie between 44 and 80 meV.", "Electrons, at K: the conductivity mass is 0.85, and α uses ⟨√m⟩² = 0.83. Summed over the polar modes, α is 2.46, and with a mean phonon of 68 meV the length √(ħ/2mω) is 8.2 Å. The polaron is bound by 174 meV, and its mass is 1.4.", "Holes, at Γ: the conductivity mass is 1.2, and α uses ⟨√m⟩² = 1.1. Summed over the polar modes, α is 2.87, and with a mean phonon of 68 meV the length √(ħ/2mω) is 7.0 Å. The polaron is bound by 205 meV, and its mass is 2.4.", "Each band within 0.12 eV of an edge is calculated out to 0.4 Å⁻¹ from it, and interpolated smoothly between the calculated directions. The conductivity mass is from the carriers' mean squared speed in those bands, by Boltzmann's weights. Their kT is set to two fifths of the phonons' energy, so that a parabolic band's current would be carried at that energy.", "For the coupling and the range of masses, a band is taken as a parabola in each direction, which understates α and the polaron's mass where it flattens further out. Where it doesn't reach the phonons' energy, the parabola is fitted where it comes nearest to that, and is rough. In the coupling, a split-off band counts by its Boltzmann factor at 300 K, or is left out if it's over 0.04 eV away and flat in some direction. A polaron's mass is the conductivity mass times the factor that Feynman's whole solution gives for the ellipsoid that best fits its band.", "The remaining notes are on the crystal's structure and ground state.", "The crystal lies 55 meV per atom above another structure of this formula, a measured one (COD 1513300) in space group Ia-3."]}, "run_times": {"this_property": ["r²SCAN DFPT Γ-point phonons, permittivity and Born charges with their ground state (5 atoms, 196 k-points, 256-point k-mesh for the field's response in a reduced basis): 1.8 min on 4 vCPUs (AMD EPYC).", "r²SCAN single point with band energies, 3 runs (5 atoms, 196 k-points): from 3 s (bands at 1 k-point) to 5 s (bands at 56 k-points) on 4 vCPUs (AMD EPYC), summing to 13 s.", "Together these used 8.1 vCPU-minutes."]}}